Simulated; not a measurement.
{"formula": "AuRhS2", "space_group": "C2/c", "property": "refractive index and optical absorption", "method": {"name": "r²SCAN by independent particles, moved to HSE06's gap, without excitons, local fields, phonons or spin–orbit coupling", "program": "dft"}, "notes": ["The onsets share the error of HSE06's gap. In our tests on 13 compounds of Ru, Rh or Os without moments, to which it gave under 2.3 eV, HSE06's gap was always wider than the measured one, by 0.35 eV on average.", "Coordinates of k are in the reciprocal axes of the conventional cell."], "caution": "Some of these results are doubtful; see the notes after them.", "structure": {"cell": {"a": 14.077, "b": 3.55, "c": 6.176, "beta": 106.69}, "sites": [["Au", "4a", 0, 0, 0], ["Rh", "4c", 0.25, 0.25, 0], ["S", "8f", 0.1614, 0.237, 0.6109]], "relaxed_in": "r²SCAN", "starting_structure": "a calculated one from the Alexandria database"}, "values": {"refractive_index_at_long_wavelengths": 3.7, "electronic_permittivity": 13.7, "refractive_index_at_589_nm": 4.6, "refractive_index_at_589_nm_by_polarisation": {"nearly perpendicular to the ab plane": 4.04, "at 9° from a": 4.99, "along b": 4.77}, "birefringence_at_long_wavelengths": 0.366, "birefringence_at_589_nm": 0.945, "abbe_number": null, "onset_of_direct_absorption_at_1_per_μm_eV": 1.23, "onset_above_band_gap_eV": 0.18, "onset_of_direct_absorption_at_10_per_μm_eV": 1.74, "direct_absorption_at_589_nm_per_μm": 22, "efficiency_of_an_ideal_solar_cell_0.5_μm_thick_by_direct_absorption_percent": 26.6}, "ground_state": {"method": "r²SCAN", "program": "dft", "energy_above_hull_meV_per_atom": 70, "magnetic_order": "none"}, "notes_on_the_results": {"notes": ["The shift to HSE06's gap, of 0.63 eV, is probably set by d or f levels. It would then be false for the other transitions, and this spectrum far from the real one.", "Every transition is moved up by 0.63 eV, which makes the least direct gap 1.23 eV, as in HSE06. The band gap in HSE06 is 1.05 eV, and without phonons nothing is absorbed between the two.", "The transition across r²SCAN's least direct gap, at a point near k = (0, 0.47, 0), is allowed: its Kane energy 2|p|²/m is 1.07 eV, as a mean over polarisations.", "Some polarisation reaches 1 per μm at 1.23 eV, and at 1.70 eV all of them do, a spread of 0.48 eV. The first polarisation lies nearly perpendicular to the ab plane and the last along b, 90° apart.", "Up to 8 eV, the mean ε₂, smoothed by 0.1 eV, has peaks of 14 at 2.5 eV and 16 at 3.3 eV.", "Light of 589 nm lies above the direct gap, so the index there is the real part of a complex one, which we haven't tested and which can change fast with the wavelength. The mean index doesn't rise from 656 nm to 486, where it is 4.43 and 4.04, so it has no Abbe number.", "Sunlight (AM1.5G) offers 45.5 mA/cm² above the band gap of 1.05 eV, of which a film 500 nm thick on a mirror, with no reflection at its front, absorbs 38.2 by direct transitions. With only the radiative loss of a perfect absorber with that gap, a film's efficiency would be 26.6%. That is as uncertain as the absorption near the edge.", "The shift exceeds the gap that it corrects, so the strength of the absorption near the edge is uncertain. If p, d or f levels of Au form a band edge, spin–orbit coupling mixes them, which can shrink the spread between polarisations.", "Spin–orbit coupling, which is left out, narrows the least direct gap by 0.07 eV, and may move the onsets by as much.", "The remaining notes are on the crystal's structure and ground state.", "The crystal lies 70 meV per atom above another structure of this formula, one from OQMD in space group R-3m.", "In r²SCAN, a gap as narrow as this crystal's is often half the real one, or less."], "on_the_method": {"known_error": "In our test on pyrite, in which so large a shift was set by d levels, this method put the edge of absorption over 1 eV too high."}}, "run_times": {"this_property": ["HSE06 single point with band energies (8 atoms, 135 k-points, bands at 10 k-points): 34 s on 16 vCPUs (Intel Xeon).", "r²SCAN single point with independent-particle optics (8 atoms, 240 k-points, 120-point k-mesh for the optics, 88 bands, k·p interpolation between the k-points): 27 s on 4 vCPUs (AMD EPYC).", "r²SCAN single point with independent-particle optics (8 atoms, 240 k-points, 1 k-point for the optics, 22 empty bands): 18 s on 4 vCPUs (AMD EPYC).", "Together these used 12 vCPU-minutes."]}}